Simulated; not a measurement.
{"formula": "HfPd", "space_group": "Cmcm", "property": "plasma frequency and Fermi velocity", "method": {"name": "r²SCAN", "program": "The DFT code and BoltzTraP2 26.3.1", "known_error": "In our tests on 28 metals, its plasma frequencies missed the measured ones by 13% in the median and were mostly too high, most of all in the magnets Fe and FeSn, at 1.7 and 2.6 times the measured."}, "notes": ["BoltzTraP2 interpolated the bands from 1984 irreducible k-points. The sums over the Fermi surface are at 300 K, without spin–orbit coupling. The plasma frequency is Drude's, unscreened. All electrons are taken to have one mean free path λ, which isn't calculated. Correlations that make electrons heavier are left out."], "structure": {"cell": {"a": 3.3, "b": 10.302, "c": 4.349}, "sites": [["Hf", "4c", 0, 0.1421, 0.25], ["Pd", "4c", 0, 0.4108, 0.25]], "relaxed_in": "r²SCAN", "starting_structure": "a calculated one from the Alexandria database"}, "values": {"plasma_frequency_eV": 3.61, "rms_fermi_velocity_1e5_m_per_s": 4.03, "resistivity_times_mean_free_path_1e-16_ohm_m2": 16.8, "lowest_plasma_frequency_eV": 3.45, "highest_plasma_frequency_eV": 3.84, "resistivity_times_mean_free_path_along_best_axis_1e-16_ohm_m2": 14.9, "resistivity_times_mean_free_path_along_worst_axis_1e-16_ohm_m2": 18.8}, "ground_state": {"method": "r²SCAN", "program": "dft", "energy_above_hull_meV_per_atom": 0, "magnetic_order": "none"}, "notes_on_the_results": {"notes": ["The plasma frequency is 3.84 eV along a, 3.51 along c and 3.45 along b, with a root mean square of 3.61. On their own k-mesh, these sums have 0.57 states per eV and atom at the Fermi level.", "The resistivity times λ is 14.9 × 10⁻¹⁶ Ω m² along a, 17.2 along b and 18.8 along c, with a harmonic mean of 16.8.", "The remaining notes are on the crystal's structure and ground state.", "The crystal's relaxation began in space group P2_1/m with 4 atoms in the primitive cell, and ended within 0.03 Å of the higher symmetry of space group Cmcm."]}, "run_times": {"this_property": ["r²SCAN single point with band energies, 3 runs (4 atoms, 576 k-points): from 33 s (bands at 288 k-points) to 36 s (bands at 320 k-points) on 4 vCPUs (Intel Xeon), summing to 1.7 min.", "r²SCAN single point with band energies, 2 runs (4 atoms, 576 k-points): 9 s (bands at 770 k-points) and 40 s (bands at 1,984 k-points) on 16 vCPUs (Intel Xeon).", "BoltzTraP2, band interpolation and Boltzmann transport, 3 runs (4 atoms, 4 bands): from 5 s (288 irreducible k-points) to 18 s (1,984 irreducible k-points) on 4 vCPUs (AMD EPYC), summing to 29 s.", "Together these used 22 vCPU-minutes."]}}